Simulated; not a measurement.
{"material": "amorphous Ga₀.₆Ca₀.₄O₁.₁₁N₀.₁₂ on GaN", "family": "amorphous insulators on GaN and silicon carbide", "design": {"channel": "GaN", "host": "Ga", "guest": "Ca", "share": 0.4, "nitrogen": 0.1}, "what": "one cell of amorphous Ga₀.₆Ca₀.₄O₁.₁₁N₀.₁₂", "formula": "Ca22Ga33N7O61", "method": "Quenched from the melt with the learned potential PET-MAD, which also gave the vibrations, and relaxed with its cell in r²SCAN (our DFT code). The gap with vibrations is from one snapshot, so its difference from the gap at rest is noisy. A gap is at Γ. It passes over one filled level for every 20 anions, and up to as many empty ones that are spread over fewer than ten atoms. The optical permittivity is from r²SCAN in VASP.", "check_against_measurements": {"summary": "Barriers for holes were compared with 18 photoemission values from three groups, mostly of simple oxides on GaN. A change of insulator within one group's values was 0.63 eV off, against 1.03 eV for predicting no change, but among the metal oxides alone it was hardly better than predicting no change. Barriers for electrons failed the same check (1.6 eV off, no better than no change), and oxynitrides, the interface's own dipole and the other properties are unchecked.", "properties": {"barrier for holes": {"bar": "missed, with an error in a change of 0.63 eV, where 0.5 was allowed and predicting no change gives 1.03", "least_change_taken_as_resolved": "0.65 eV"}}, "failed": {"barrier for electrons": "an error in a change of 1.63 eV, against a bar of 0.50 and 1.60 for predicting no change"}}, "known_limit": "Against 12 measured cases on GaN and SiC, ten of this method's conduction edges were within about 0.8 eV, as often high as low. MgO's was about 3 eV too low, and that of an oxide of Al and Ti 1.5 eV too high. So a change in the barrier for electrons between insulators was no better than predicting none.", "caveats": ["By our own rule, a cell is partly crystallised if its cations' strongest Bragg peak is over half a perfect crystal's. Glassy ones have 0.15 to 0.4 of it, and some lie between.", "The hybrid's gaps of these glasses can miss those of real films by about 2 eV either way. Silica's is 9.9 eV against a measured 8.9 (Afanas'ev and Stesmans, 2000), and MgO's barriers on GaN are 2.3 eV for holes and 0.1 for electrons, against a measured 1.2 and 2.8 (Supardan and colleagues, 2019)."], "quench_ps": 13.8, "partly_crystallised": false, "density_g_cm3": 3.893, "optical_permittivity_zz": 3.278, "gap_ev": {"r2scan": 2.611, "hse06": 3.534, "dielectric_dependent_pbe0": 4.745, "dielectric_dependent_pbe0_with_vibrations": 4.657}, "cations": {"Ca": {"anions_around": 5.682, "median_bond_angstrom": 2.381}, "Ga": {"anions_around": 4.0, "median_bond_angstrom": 1.869}}, "largest_force_left_ev_angstrom": 0.042, "structure_from_learned_potential": {"lattice_angstrom": [[12.221, 0.0, 0.0], [0.0, 12.221, 0.0], [0.0, 0.0, 12.221]], "sites_fractional": [["Ga", 0.1533, 0.7271, 0.3726], ["O", 0.6547, 0.5318, 0.511], ["Ga", 0.3, 0.642, 0.9979], ["O", 0.283, 0.6713, 0.8474], ["Ga", 0.2999, 0.9992, 0.5828], ["O", 0.4537, 0.5616, 0.2234], ["O", 0.9027, 0.7064, 0.0716], ["Ca", 0.6248, 0.9807, 0.8498], ["Ca", 0.7496, 0.6946, 0.1576], ["O", 0.7023, 0.8143, 0.0259], ["Ga", 0.5011, 0.1257, 0.1317], ["O", 0.0817, 0.859, 0.9028], ["Ga", 0.1288, 0.1843, 0.8706], ["Ca", 0.2419, 0.163, 0.0968], ["O", 0.8084, 0.3716, 0.1861], ["Ca", 0.0213, 0.0417, 0.6669], ["O", 0.2085, 0.6979, 0.1006], ["Ga", 0.678, 0.2222, 0.7349], ["O", 0.6841, 0.7492, 0.5726], ["Ca", 0.8943, 0.839, 0.953], ["O", 0.6217, 0.3529, 0.6868], ["O", 0.3175, 0.9025, 0.8549], ["O", 0.1833, 0.9748, 0.6644], ["Ga", 0.7896, 0.929, 0.3165], ["O", 0.8129, 0.9995, 0.4501], ["O", 0.6037, 0.2201, 0.0629], ["Ca", 0.3601, 0.3981, 0.1737], ["Ga", 0.0513, 0.407, 0.9222], ["N", 0.5333, 0.9876, 0.0543], ["N", 0.1699, 0.8586, 0.301], ["O", 0.5624, 0.0765, 0.2611], ["Ca", 0.1666, 0.4846, 0.3757], ["Ga", 0.9243, 0.2673, 0.7472], ["O", 0.6404, 0.5763, 0.0606], ["O", 0.0987, 0.4973, 0.5383], ["O", 0.7799, 0.0101, 0.949], ["Ca", 0.1414, 0.3387, 0.6201], ["Ga", 0.9366, 0.6956, 0.3538], ["O", 0.0548, 0.6224, 0.2896], ["O", 0.9719, 0.2663, 0.3215], ["Ga", 0.4427, 0.8642, 0.0701], ["O", 0.2861, 0.492, 0.7159], ["Ga", 0.1775, 0.5696, 0.789], ["Ga", 0.124, 0.2557, 0.325], ["O", 0.4043, 0.8018, 0.2222], ["Ga", 0.6717, 0.7147, 0.4104], ["Ga", 0.7916, 0.823, 0.6732], ["O", 0.7293, 0.518, 0.8484], ["Ga", 0.8313, 0.3409, 0.3249], ["O", 0.7776, 0.999, 0.1866], ["Ca", 0.3246, 0.3761, 0.8804], ["O", 0.3825, 0.2162, 0.96], ["Ca", 0.6495, 0.6928, 0.8968], ["Ga", 0.162, 0.9962, 0.3635], ["O", 0.1994, 0.0746, 0.9419], ["O", 0.8279, 0.3907, 0.4627], ["O", 0.1248, 0.2883, 0.9835], ["N", 0.4399, 0.7266, 0.9964], ["O", 0.7392, 0.2147, 0.3572], ["Ga", 0.6888, 0.9527, 0.0735], ["Ca", 0.7516, 0.1818, 0.1672], ["O", 0.5653, 0.1532, 0.8159], ["O", 0.171, 0.1205, 0.2747], ["O", 0.5227, 0.3883, 0.8984], ["O", 0.5101, 0.2536, 0.4313], ["Ca", 0.3531, 0.092, 0.814], ["Ga", 0.3857, 0.6051, 0.7056], ["O", 0.9181, 0.8877, 0.6234], ["N", 0.796, 0.2483, 0.8283], ["O", 0.7255, 0.1726, 0.5956], ["Ga", 0.6009, 0.1473, 0.3855], ["Ga", 0.6174, 0.6204, 0.6198], ["O", 0.5846, 0.015, 0.4706], ["Ca", 0.3507, 0.1906, 0.3782], ["Ga", 0.2494, 0.8193, 0.1827], ["Ca", 0.1761, 0.8123, 0.7451], ["N", 0.797, 0.6324, 0.3626], ["O", 0.3711, 0.5085, 0.0243], ["O", 0.224, 0.2388, 0.7683], ["O", 0.6974, 0.9449, 0.6783], ["Ga", 0.808, 0.5373, 0.4841], ["O", 0.5479, 0.8247, 0.8011], ["O", 0.3677, 0.7502, 0.6749], ["Ca", 0.9893, 0.3199, 0.132], ["Ga", 0.2022, 0.9256, 0.9531], ["O", 0.6765, 0.8285, 0.307], ["Ca", 0.5204, 0.8648, 0.6222], ["Ga", 0.6051, 0.4548, 0.7932], ["O", 0.1597, 0.5131, 0.9255], ["O", 0.986, 0.2208, 0.6194], ["O", 0.809, 0.7502, 0.8003], ["Ga", 0.9709, 0.8825, 0.48], ["O", 0.4218, 0.0132, 0.6577], ["N", 0.0395, 0.7371, 0.4805], ["O", 0.0472, 0.0137, 0.4647], ["O", 0.5169, 0.724, 0.4195], ["O", 0.9897, 0.1386, 0.8314], ["O", 0.3007, 0.0183, 0.4372], ["O", 0.1756, 0.3583, 0.2208], ["O", 0.3902, 0.2121, 0.1921], ["Ca", 0.6454, 0.3424, 0.5119], ["Ca", 0.5106, 0.9136, 0.3327], ["Ca", 0.0421, 0.6108, 0.0969], ["Ga", 0.4152, 0.6728, 0.3162], ["O", 0.8934, 0.1946, 0.0558], ["O", 0.2785, 0.638, 0.3722], ["O", 0.0701, 0.6494, 0.727], ["O", 0.9152, 0.8476, 0.3375], ["N", 0.5328, 0.5832, 0.7356], ["O", 0.2907, 0.9235, 0.0802], ["O", 0.0083, 0.3941, 0.7783], ["Ca", 0.8965, 0.1691, 0.468], ["Ca", 0.7551, 0.4296, 0.0134], ["O", 0.9474, 0.4602, 0.0124], ["Ga", 0.8541, 0.1418, 0.9258], ["Ca", 0.8887, 0.5756, 0.79], ["Ga", 0.7069, 0.0293, 0.556], ["Ga", 0.0275, 0.6185, 0.5801], ["Ga", 0.529, 0.2433, 0.9342], ["Ga", 0.4099, 0.7858, 0.8394], ["Ga", 0.4958, 0.5935, 0.0781], ["O", 0.8788, 0.5878, 0.606], ["O", 0.2055, 0.2979, 0.4434]]}, "structure_after_r2scan": {"lattice_angstrom": [[11.914, -0.094, 0.036], [-0.094, 12.225, -0.097], [0.036, -0.097, 12.468]], "sites_fractional": [["Ga", 0.1491, 0.7264, 0.3695], ["O", 0.6485, 0.5223, 0.5233], ["Ga", 0.2867, 0.6351, 0.9921], ["O", 0.2935, 0.6716, 0.8411], ["Ga", 0.305, 0.0075, 0.578], ["O", 0.4518, 0.5629, 0.2177], ["O", 0.8973, 0.7106, 0.0677], ["Ca", 0.6294, 0.9734, 0.8521], ["Ca", 0.7434, 0.7038, 0.1566], ["O", 0.6989, 0.8178, 0.022], ["Ga", 0.5028, 0.1238, 0.1353], ["O", 0.0839, 0.8553, 0.8958], ["Ga", 0.138, 0.1896, 0.8682], ["Ca", 0.2423, 0.1606, 0.0929], ["O", 0.8088, 0.3686, 0.1861], ["Ca", 0.0245, 0.047, 0.6635], ["O", 0.2023, 0.6969, 0.0989], ["Ga", 0.6799, 0.2188, 0.7404], ["O", 0.6795, 0.747, 0.5748], ["Ca", 0.8971, 0.8401, 0.9505], ["O", 0.6126, 0.3442, 0.6955], ["O", 0.3234, 0.903, 0.8547], ["O", 0.1896, 0.9801, 0.6637], ["Ga", 0.7853, 0.9322, 0.3208], ["O", 0.8166, 0.0003, 0.454], ["O", 0.6131, 0.2131, 0.0673], ["Ca", 0.3572, 0.3993, 0.167], ["Ga", 0.0541, 0.4148, 0.9256], ["N", 0.5332, 0.989, 0.0555], ["N", 0.1656, 0.8569, 0.2986], ["O", 0.5329, 0.0735, 0.2711], ["Ca", 0.1611, 0.4818, 0.3738], ["Ga", 0.9307, 0.2727, 0.7495], ["O", 0.6397, 0.5805, 0.0577], ["O", 0.1013, 0.4985, 0.5368], ["O", 0.7849, 0.0133, 0.9526], ["Ca", 0.1542, 0.3433, 0.6175], ["Ga", 0.9291, 0.6953, 0.3586], ["O", 0.0453, 0.62, 0.2901], ["O", 0.9693, 0.2633, 0.3188], ["Ga", 0.4425, 0.8654, 0.0799], ["O", 0.2834, 0.487, 0.7205], ["Ga", 0.1743, 0.5698, 0.7858], ["Ga", 0.124, 0.251, 0.3227], ["O", 0.4007, 0.8033, 0.2225], ["Ga", 0.6648, 0.7182, 0.4119], ["Ga", 0.7902, 0.8241, 0.6724], ["O", 0.7353, 0.5182, 0.8475], ["Ga", 0.8264, 0.3388, 0.3232], ["O", 0.7741, 0.9983, 0.1915], ["Ca", 0.3334, 0.3721, 0.878], ["O", 0.3849, 0.215, 0.9574], ["Ca", 0.6532, 0.6883, 0.8971], ["Ga", 0.1641, 0.9943, 0.3616], ["O", 0.1988, 0.0757, 0.9385], ["O", 0.8246, 0.3895, 0.4587], ["O", 0.1409, 0.3012, 0.9746], ["N", 0.4336, 0.7275, 0.0053], ["O", 0.7402, 0.2069, 0.3525], ["Ga", 0.69, 0.9556, 0.0734], ["Ca", 0.7676, 0.179, 0.164], ["O", 0.5693, 0.1454, 0.8231], ["O", 0.1756, 0.1169, 0.2736], ["O", 0.5417, 0.3844, 0.9132], ["O", 0.5103, 0.2504, 0.4343], ["Ca", 0.3599, 0.0909, 0.8101], ["Ga", 0.3837, 0.6072, 0.7051], ["O", 0.9186, 0.8904, 0.6221], ["N", 0.7999, 0.2513, 0.832], ["O", 0.7297, 0.1718, 0.6016], ["Ga", 0.6001, 0.1433, 0.3849], ["Ga", 0.6194, 0.6167, 0.6283], ["O", 0.5871, 0.0156, 0.4698], ["Ca", 0.3547, 0.1879, 0.3647], ["Ga", 0.2429, 0.8191, 0.1787], ["Ca", 0.1873, 0.8145, 0.7363], ["N", 0.7864, 0.6306, 0.3668], ["O", 0.3673, 0.5076, 0.0186], ["O", 0.2343, 0.2376, 0.7639], ["O", 0.6944, 0.9446, 0.679], ["Ga", 0.8003, 0.5355, 0.4838], ["O", 0.5461, 0.8158, 0.8018], ["O", 0.3572, 0.7393, 0.6496], ["Ca", 0.9941, 0.3265, 0.1339], ["Ga", 0.203, 0.9271, 0.9496], ["O", 0.6688, 0.8317, 0.3124], ["Ca", 0.5115, 0.8545, 0.6285], ["Ga", 0.6066, 0.4519, 0.7971], ["O", 0.1523, 0.5368, 0.9277], ["O", 0.9904, 0.2284, 0.6212], ["O", 0.8082, 0.7531, 0.797], ["Ga", 0.9676, 0.8863, 0.4792], ["O", 0.4284, 0.0137, 0.6544], ["N", 0.0357, 0.7386, 0.4788], ["O", 0.0522, 0.0155, 0.4658], ["O", 0.5086, 0.722, 0.4178], ["O", 0.9956, 0.1448, 0.8274], ["O", 0.3078, 0.0148, 0.4342], ["O", 0.1741, 0.3542, 0.2198], ["O", 0.3916, 0.219, 0.1838], ["Ca", 0.6416, 0.3365, 0.5232], ["Ca", 0.4925, 0.9128, 0.3481], ["Ca", 0.0328, 0.6125, 0.1018], ["Ga", 0.4113, 0.672, 0.3113], ["O", 0.9117, 0.1921, 0.0529], ["O", 0.2724, 0.6354, 0.3649], ["O", 0.0733, 0.6533, 0.7204], ["O", 0.9103, 0.8467, 0.3394], ["N", 0.5318, 0.5788, 0.7426], ["O", 0.2857, 0.9244, 0.0794], ["O", 0.0161, 0.4034, 0.7824], ["Ca", 0.8967, 0.177, 0.4721], ["Ca", 0.7483, 0.4304, 0.0125], ["O", 0.9471, 0.4581, 0.018], ["Ga", 0.8615, 0.1454, 0.925], ["Ca", 0.8931, 0.5805, 0.7825], ["Ga", 0.7063, 0.0286, 0.5594], ["Ga", 0.0291, 0.6206, 0.5762], ["Ga", 0.5368, 0.2372, 0.9413], ["Ga", 0.4131, 0.7838, 0.8627], ["Ga", 0.4911, 0.5962, 0.0757], ["O", 0.8762, 0.5867, 0.6033], ["O", 0.2061, 0.2966, 0.4388]]}, "run_times": ["r²SCAN and HSE06 on the channel's crystal in our DFT code (4 atoms): 11 s on 16 vCPUs (Intel Xeon).", "melt, quench and vibrations of the glass with PET-MAD, 6 runs (123 atoms): 1,200 to 4,309 s each on 4 vCPUs (AMD EPYC, Intel Xeon).", "r²SCAN relaxation of the glass in our DFT code, 6 runs (123 atoms): 210 to 453 s each on 16 vCPUs (AMD EPYC, Intel Xeon).", "levels of the glass in our DFT code, once with HSE06 and twice with dielectric-dependent PBE0, 6 runs (123 atoms): 663 to 2,049 s each on 16 vCPUs (Intel Xeon).", "melt and quench of the insulator on the channel with PET-MAD, 10 runs (304 atoms): 701 to 2,039 s each on 16 vCPUs (AMD EPYC, Intel Xeon).", "r²SCAN relaxation of the stack in our DFT code, 10 runs (394 atoms): 457 to 940 s each on 16 vCPUs (Intel Xeon)."]}